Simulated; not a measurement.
{"step": "SiHF* → SiH* + F*", "face": "W(110)", "about": "Part of a network of reactions for the thermal atomic layer deposition of W on itself. The slab was cut from the crystal at rev-vdW-DF2's lattice (a = 3.172 Å), and is 6.7 Å thick, with its lowest 50% of atoms held. In rev-vdW-DF2's tests of this slab with Cl, CO and an adatom, a finer k-mesh than the energies' moved an energy of adsorption by up to 0.04 eV (2.1%), a wider cell (where the site was the same) by 0.010 eV (0.5%), and more held layers by 0.02 eV (0.8%), where the percentages are of those energies' mean size.", "method": "Plane-wave PAW DFT in our DFT code. rev-vdW-DF2 made the structures and vibrations, from starts that learned potentials proposed, and r²SCAN+rVV10, optB88-vdW and RPBE are single points on those structures. optB88-vdW is close kin to rev-vdW-DF2, so their agreement shows little, and RPBE has no dispersion, so it binds large fragments too weakly. A star marks what is adsorbed. Each fragment is alone in its cell on a clean face, where a film that grows is crowded and rough. Energies are electronic, with no zero-point energy unless they say so. The slab is W64, with its lowest 32 atoms held, in a cell of 1.14 nm² by 22.5 Å, with a dipole correction. Its k-mesh is 3×3 for structures and 3×3 for energies, which are extrapolated from a Gaussian smearing of 0.2 eV. Each energy had a search for lower electronic states. rev-vdW-DF2's also tested for a magnet, and the other methods have spin only where it found one. Wavenumbers are with the slab held still, so by the reduced mass the stretch of a bond to one of its atoms is too low, by up to about half where that atom is much the lighter. Reactants and products are each at their lowest found, and apart, from runs that aren't among those timed here. Atoms count as bonded within 1.22 times the sum of their covalent radii plus 0.1 Å, and hollows of different stacking aren't told apart.", "search": "The learned potential PET-MAD began 18 scans and 40 guesses with the bonds half made, and refined the lowest, which it also tried at 24 other places. Another learned potential climbed from 32 copies of the lowest tops. DFT tried 2 of the lowest paths, and a lower one may exist. Moves between sites and conformers are taken to be faster than the step. One calculator jumped between all these structures, which is the likely cause of any warning on its trajectory's energy.", "known_errors": ["Against 15 barriers of small molecules on Ru, Rh, Ir and NiAl, derived from measurements (three are those of functionals that match molecular beams, one of them RPBE), the mean absolute error was 0.41 eV (46% of the mean size) in rev-vdW-DF2, 0.50 (55%) in r²SCAN+rVV10, 0.35 (39%) in optB88-vdW and 0.16 (18%) in RPBE. On average rev-vdW-DF2 put the 7 from the gas 0.56 eV (77%) too low, the 5 splittings on the surface 0.29 eV (31%) too low and the 3 recombinations 0.28 eV (22%) too high. In rev-vdW-DF2, 29 differences between them of over 0.2 eV (0.87 on average) were 58% off, and 86% had the right sign. So rev-vdW-DF2 missed our pass mark (0.2 eV and 25%, with differences under 50% off and 85% right in sign). RPBE met it. Trends between faces are barely tested. No measured case had a halogen, a precursor or a large ligand, or was on Mo or a silicide.", "A random 162 steps were searched again on PET-MAD alone, about three times as hard and from another seed. In rev-vdW-DF2 its top was over 0.1 eV lower (about 14% of a typical barrier) in 24, and that much higher in 11. Only 10 of the lower ones were converged saddles that lead to the products, and those were at most 0.5 eV lower.", "As a test of the program alone, VASP made r²SCAN+rVV10 single points on the same structures for 1099 steps of smaller fragments without spin. Its barriers differed from our DFT code's by a mean 0.004 eV (0.6% of their mean size), and by at most 0.03."], "outcome": "The top is a saddle that was converged on DFT's forces, with a negative curvature along its mode. DFT relaxations from its two sides gave the structures before and after it. Those could stop at 0.05 eV/Å, so either may be a shelf and no true minimum.", "top_above_the_reactants_eV": {"rev-vdW-DF2": 0.81, "r²SCAN+rVV10": 0.93, "optB88-vdW": 0.76, "RPBE": 0.9, "range": "0.17 eV, 20% of their mean size (0.17 eV without RPBE)"}, "reaction_energy_eV": {"rev-vdW-DF2": 0.2, "r²SCAN+rVV10": 0.19, "optB88-vdW": 0.15, "RPBE": 0.33, "range": "0.18 eV, 83% of their mean size (0.05 eV without RPBE)", "signs": "agree"}, "rates": {"about": "By transition-state theory, at kT/h over the highest in free energy of the top and the two sides, with no tunnelling, diffusion or count of equivalent paths. Where two fragments meet, a constant is per site, and is to be multiplied by both coverages. The adsorbate's atoms vibrate harmonically on a rigid slab, with imaginary modes and those under 50 cm⁻¹ raised to that, which understates the entropy of what is loosely bound.", "°C": [200, 300, 400], "forward": {"rev-vdW-DF2_zero_point_change_to_the_top_eV": -0.01, "rev-vdW-DF2_prefactor_over_the_top_at_300_°C_per_s": "1.7e+12", "log10_rate_constant_per_s": {"rev-vdW-DF2": [3.7, 5.2, 6.3], "r²SCAN+rVV10": [2.4, 4.2, 5.4], "optB88-vdW": [4.3, 5.7, 6.7], "RPBE": [2.7, 4.4, 5.6], "range": [1.9, 1.5, 1.3], "range_without_RPBE": [1.9, 1.5, 1.3]}}, "backward": {"rev-vdW-DF2_zero_point_change_to_the_top_eV": 0.0, "rev-vdW-DF2_prefactor_over_the_top_at_300_°C_per_s": "3.4e+12", "log10_rate_constant_per_s": {"rev-vdW-DF2": [6.0, 7.1, 7.9], "r²SCAN+rVV10": [4.7, 6.1, 7.0], "optB88-vdW": [6.0, 7.2, 8.0], "RPBE": [6.4, 7.5, 8.2], "range": [1.7, 1.4, 1.2], "range_without_RPBE": [1.3, 1.1, 1.0]}}}, "in_rev-vdW-DF2": {"apart": {"SiHF*": "Si to 4 W; H to 1 W", "F*": "F to 2 W", "SiH*": "Si to 4 W"}, "along_the_path": {"before": {"eV_against_the_top_on_the_structures_mesh": -0.08, "parting_F1–Si2_Å": 1.77, "bonded": "F to 1 W; Si to 4 W"}, "top": {"eV_against_the_top_on_the_structures_mesh": 0.0, "parting_F1–Si2_Å": 2.11, "bonded": "F to 1 W; Si to 4 W"}, "after": {"eV_against_the_top_on_the_structures_mesh": -0.49, "parting_F1–Si2_Å": 3.76, "bonded": "F to 3 W; Si to 4 W"}}, "at_the_top": {"bonds_to_the_slab_Å": {"F1–W(s)": [2.06], "Si2–W(s)": [2.49, 2.49, 2.74, 2.95]}, "own_bonds_Å": {"F1–Si2": 2.11, "Si2–H3": 1.49}, "bader_charge_e": -0.62, "bader_charges_e": {"F1": -0.75, "Si2": 0.72, "H3": -0.59}, "work_function_eV": {"clean": 5.02, "with_it": 5.12}, "d_band_centre_of_the_bonded_atoms_when_clean_eV": 0.0, "largest_move_of_a_slab_atom_Å": 0.17, "wavenumbers_cm-1": "181i 137 144 224 349 409 417 665 2125", "structure_Å": "F1 0.00 0.00 2.23; Si2 1.69 -1.20 1.85; H3 1.87 -1.32 3.33; W(s) -0.07 0.05 0.17; W(s) 3.60 -2.55 0.05; W(s) 2.75 0.09 0.00; W(s) 0.83 -2.63 0.00"}}, "run_times": ["a search for a fragment's poses with the learned potential PET-MAD (67 atoms): 141 s on 16 vCPUs (Intel Xeon).", "a search for a step's saddles with the learned potential PET-MAD (67 atoms): 658 s on 16 vCPUs (AMD EPYC).", "rev-vdW-DF2 search for a saddle and its ends in our DFT code, with the learned potential PET-MAD choosing the steps (67 atoms): 1,819 s on 16 vCPUs (Intel Xeon).", "rev-vdW-DF2 relaxation of a slab in our DFT code (64 atoms): 78 s on 16 vCPUs (Intel Xeon).", "rev-vdW-DF2 single point on a slab in our DFT code, with a search for lower electronic states, 3 runs (64 to 67 atoms): 35 to 337 s each on 16 vCPUs (AMD EPYC).", "r²SCAN+rVV10 single point on a slab in our DFT code, with a search for lower electronic states, 2 runs (64 to 67 atoms): 138 to 196 s each on 16 vCPUs (AMD EPYC, Intel Xeon).", "optB88-vdW single point on a slab in our DFT code, with a search for lower electronic states, 2 runs (64 to 67 atoms): 54 to 75 s each on 16 vCPUs (AMD EPYC).", "RPBE single point on a slab in our DFT code, with a search for lower electronic states, 2 runs (64 to 67 atoms): 36 to 42 s each on 16 vCPUs (AMD EPYC, Intel Xeon).", "searches for saddles and their ends with a learned potential, and not DFT (67 atoms): 17 s on one shared H100.", "rev-vdW-DF2 force constants of an adsorbate by finite differences in our DFT code (67 atoms): 567 s on 16 vCPUs (AMD EPYC)."]}